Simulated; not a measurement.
{"formula": "SrSe2", "space_group": "Pnma", "property": "relaxed structure and formation energy", "method": {"name": "r²SCAN+rVV10", "program": "dft"}, "notes": ["A learned potential took the relaxation's first steps, and DFT finished it. No distortion of lower symmetry was looked for, except any that an order of spins or orbitals brings, so the crystal may be unstable against one.", "The hull is built from a list of measured and predicted phases of these elements, in the same method. Most of those were relaxed by a learned potential and then loosely by DFT, which in a few left the potential's cell as it was.", "A label such as Se1 counts that element's sites, in the structure's order.", "The formation energy is relative to fcc Sr (ferromagnetic in r²SCAN+rVV10, unlike the real metal; the moments lower that metal by about 8 meV per Sr atom) and trigonal Se."], "caution": "Some of these results are doubtful; see the notes after them.", "structure": {"cell": {"a": 7.413, "b": 4.055, "c": 10.375}, "sites": [["Sr", "4c", 0.1822, 0.25, 0.1502], ["Se", "4c", 0.0976, 0.25, 0.4577], ["Se", "4c", 0.1364, 0.25, 0.8432]], "relaxed_in": "r²SCAN+rVV10", "before_relaxation": {"source": "a calculated one from the Alexandria database", "space_group": "Pnma", "cell": {"a": 7.478, "b": 4.093, "c": 10.519}, "sites": [["Sr", "4c", 0.1811, 0.25, 0.1504], ["Se", "4c", 0.0979, 0.25, 0.4577], ["Se", "4c", 0.1389, 0.25, 0.8438]]}}, "values": {"formation_energy_eV_per_atom": -1.518, "energy_above_hull_meV_per_atom": 73, "cohesive_energy_eV_per_atom": 3.97, "band_gap_eV": 0.67, "gap_is_direct": false, "least_direct_gap_eV": 0.87, "density_g_per_cm3": 5.23, "volume_Å3_per_atom": 25.99, "magnetic_order": "none", "dimensions_of_bonding": 3, "is_polar": false, "nearest_neighbours_Å": {"Se–Se": 2.64, "Sr–Se": 3.11}, "neighbours": {"Sr": "9 Se at 3.11 to 3.28 Å", "Se1": "4 Se (2 at 2.64 and 2 at 3.07 Å, the nearest two 100° apart) and 4 Sr (1 at 3.25 and 3 at 3.28 Å)", "Se2": "2 Se at 3.07 Å and 5 Sr (2 at 3.11, 2 at 3.15 and 1 at 3.20 Å)"}, "lowest_mixture_of_other_formulas": [{"formula": "SrSe", "space_group": "Fm-3m", "share_of_atoms": 0.667, "formation_energy_eV_per_atom": -2.388, "structure_is_from": "the Materials Project"}, {"formula": "Se", "share_of_atoms": 0.333}], "energy_above_that_mixture_meV_per_atom": 73}, "notes_on_the_results": {"notes": ["With a gap as narrow as this crystal's, r²SCAN+rVV10 can put the wrong valley lowest, as it does in Ge.", "Through its 9 Se, Sr shares faces with 4 Sr, edges with 8 Sr, and corners with 4 Sr.", "Another structure of this formula, one built by analogy in space group I4/mcm, lies 67 meV per atom below the crystal. That structure has a formation energy of −1.585 eV per atom and 27.3 Å³ per atom, and is listed with 6 atoms in its primitive cell. On its own mesh of k-points, that structure's gap is 1.0 eV in r²SCAN+rVV10.", "No moments survive from a start with parallel spins.", "The band gap is indirect, from a point near k = (0, 0.14, 0) to a point near k = (0.33, 0, 0). The least direct gap lies at a point near k = (0.33, 0, 0). Here k is in the reciprocal axes of the conventional cell.", "At its size, the gap in r²SCAN+rVV10 is typically 20 to 40% too narrow, by our tests, and can be under half the real one."], "on_the_method": {"known_error": "On compounds with a large volume per atom in our tests, it missed measured formation enthalpies by 0.06 eV per atom and volumes by 1.7% on average. Its competing phases and elements may have used any of our builds. Put on one zero, their energies agreed within 0.13 meV per atom in nine of ten, but about one magnetic run in fifty ended in another state."}}, "run_times": {"relaxation_and_ground_state": ["The learned potential PET-MAD, first guess at the structure, which DFT may not use (12 atoms): 14 s on 4 vCPUs (AMD EPYC).", "r²SCAN+rVV10 single point, 2 runs (12 atoms): 9 s (36 k-points, spin-polarised) and 25 s (126 k-points) on 4 vCPUs.", "r²SCAN+rVV10 relaxation (12 atoms, 60 k-points, 7 steps): 12 s on 16 vCPUs (AMD EPYC).", "r²SCAN+rVV10 single point with band energies, 2 runs (12 atoms, 72 k-points): 9 s (bands at 27 k-points) and 11 s (bands at 104 k-points) on 16 vCPUs (AMD EPYC).", "r²SCAN+rVV10 single point with band energies (12 atoms, 72 k-points, bands at 7 k-points): 30 s on 4 vCPUs (Intel Xeon).", "Together these used 14 vCPU-minutes."]}}